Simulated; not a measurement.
{"formula": "TaPd8Al2", "space_group": "C2/m", "property": "orbital make-up of the electronic states", "method": {"name": "r²SCAN, with Löwdin's projections of the states", "program": "our DFT code", "known_error": "In our tests on 61 crystals, our DFT code and VASP agreed within 0.05 eV on a centre and 1 point on a share nine times in ten, but another choice of orbitals often changes a share by 10 to 60% of itself, and typically moves a centre by 0.1 eV, or by 0.3 for an early metal's d and 0.7 for a metal's p."}, "notes": ["Our DFT code projects the states on free atoms' orbitals, made orthogonal by Löwdin's method, and our own script averages over energy, so counts and shares are approximate.", "A shell's centre is the mean energy of the middle 80% of its filled states, over all its element's atoms, and its marks are the means around their 10% and 90% points. Its count includes its share of the bonds, so a formally empty shell has one too.", "Energies are from the Fermi level, and states are counted down to −12 eV, or −17 for Ta 5d and Al 3p. A shell may have gaps between its marks, so its centre is a mean and needn't be a level. Weight in a distant band can pull a mark far out, and the centre too.", "Densities of states are of both spins, and are converged to about 5%, except beside narrow peaks and in dips. Those at the Fermi level are averaged over about 0.1 eV, so beside a steep edge they take in its tail.", "The rest of the states lies in shells that aren't named, such as most elements' outer s, or in no orbital, as between the atoms. Most metals' empty p shells aren't projected on, so their neighbours' counts and shares take in part of that weight.", "These states are calculated without spin–orbit coupling, which would split Ta 5d."], "structure": {"cell": {"a": 13.735, "b": 4.032, "c": 6.295, "beta": 110.75}, "sites": [["Ta", "2a", 0, 0, 0], ["Pd", "4i", 0.1099, 0, 0.4599], ["Pd", "4i", 0.1779, 0, 0.9283], ["Pd", "4i", 0.35, 0, 0.7945], ["Pd", "4i", 0.4618, 0, 0.2686], ["Al", "4i", 0.2859, 0, 0.3446]], "relaxed_in": "r²SCAN", "starting_structure": "a calculated one from the Alexandria database"}, "values": {"filled_shells": {"Ta 5d": {"electrons_per_atom": 3.6, "centre_eV": -3.14, "lower_mark_eV": -5.3, "upper_mark_eV": -0.4}, "Pd 4d": {"electrons_per_atom": 9.3, "centre_eV": -3.21, "lower_mark_eV": -5.2, "upper_mark_eV": -1.3}, "Al 3p": {"electrons_per_atom": 2.1, "centre_eV": -3.83, "lower_mark_eV": -6.4, "upper_mark_eV": -0.6}}, "states_at_the_fermi_level_per_eV_per_atom": 0.46, "mean_states_per_eV_per_atom_in_ranges_from_the_fermi_level": {"−1.5 to 0 eV": 0.75, "−0.3 to 0 eV": 0.46, "0 to 0.3 eV": 0.39, "0 to 1.5 eV": 0.34}, "shares_at_the_fermi_level_percent": {"Pd 4d": 40, "Ta 5d": 20, "Al 3p": 15, "the rest": 24}, "states_at_the_fermi_level_per_eV_per_atom_of_its_element": {"Ta 5d": 1.02, "Pd 4d": 0.26, "Al 3p": 0.39}}, "ground_state": {"method": "r²SCAN", "program": "our DFT code", "energy_above_hull_meV_per_atom": 57, "magnetic_order": "none"}, "notes_on_the_results": {"notes": ["Within 1.5 eV of the Fermi level the density of states, per eV and atom and averaged over about 0.1 eV, is highest (1.33) at the lower end of that range. Within 1.5 eV of the Fermi level it is lowest (0.30) at +0.85 eV."]}, "run_times": {"this_property": ["Our DFT code, r²SCAN single point with density of states (11 atoms, 486 k-points, 3,179-point k-mesh for the density of states): 2.6 min on 16 vCPUs (Intel Xeon)."]}}